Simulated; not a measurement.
{"formula": "N", "space_group": "P4_2/mnm", "property": "band gap", "method": {"name": "HSE06, without phonons or spin–orbit coupling, but for the values that name the coupling", "program": "dft", "known_error": "In our tests on crystals of molecules or rare-gas atoms, HSE06's gap was 2 to 4.6 eV narrower than our G₀W₀'s and 3.8 narrower than one measured band gap, though 0.3 above one edge of absorption."}, "values": {"band_gap_eV": 9.12, "gap_type": "indirect", "valence_top_at": "A", "conduction_bottom_at": "Γ", "least_direct_gap_eV": 9.38, "least_direct_gap_at": "Γ", "band_gap_with_spin_orbit_eV": 9.12}, "measured": ["Measured on N2 (Pa-3): optical gap 8.5 eV (film, 6 K, VUV absorption)."], "structure": {"cell": {"a": 3.963, "c": 5.131}, "sites": [["N", "4f", 0.0975, 0.0975, 0]], "relaxed_in": "r²SCAN+rVV10", "starting_structure": "a calculated one from the Materials Project"}, "ground_state": {"method": "r²SCAN+rVV10", "program": "dft", "energy_above_hull_meV_per_atom": 0, "band_gap_eV": 7.47, "magnetic_order": "none"}, "notes_on_the_results": {"notes": ["Spin–orbit coupling doesn't change the gap in r²SCAN on this structure, and so is taken not to change HSE06's."]}, "run_times": {"this_property": ["HSE06 single point (4 atoms, 64 k-points): 3 s on 16 vCPUs (Intel Xeon).", "r²SCAN single point, 2 runs (4 atoms): 2 s (96 k-points) and 2 s (490 k-points) on 4 vCPUs (AMD EPYC).", "r²SCAN single point with band energies, 2 runs (4 atoms, 96 k-points): 1 s (bands at 12 k-points) and 2 s (bands at 88 k-points) on 4 vCPUs (AMD EPYC).", "r²SCAN+SOC single point with band energies (4 atoms, 96 k-points, with a search for the band edges): 17 s on 4 vCPUs (AMD EPYC).", "Together these used 2.4 vCPU-minutes.", "Of these, the runs added for a study of the band edges with spin–orbit coupling used 96 vCPU-seconds."]}}